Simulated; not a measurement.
{"formula": "YSc2ZnC", "space_group": "P4/mmm", "property": "magnetic moments under pressure", "method": {"name": "r²SCAN, from cells of slightly less and more volume with the shape and atoms relaxed, at 0 K", "program": "dft", "known_error": "In our tests of r²SCAN on three strongly magnetic metals, the net moment's fall with pressure was within 12% of the measured one in two of them, but three times too small in YFe₂, and in 29 crystals whose d ln m/d ln V was 1 or more, another meta-GGA found no magnetic order in half, and typically differed by a factor of two in the rest."}, "caution": "The crystal's structure or ground state is in some doubt; see the notes after the results.", "values": {"log_moment_slope_with_log_volume": -2.28, "hydrostatic_bulk_modulus_GPa": 90.0}, "structure": {"cell": {"a": 4.493, "c": 4.908}, "sites": [["Y", "1a", 0, 0, 0], ["Sc", "2e", 0, 0.5, 0.5], ["Zn", "1c", 0.5, 0.5, 0], ["C", "1b", 0, 0, 0.5]], "relaxed_in": "r²SCAN", "starting_structure": "a calculated one from the Alexandria database"}, "ground_state": {"method": "r²SCAN", "program": "dft", "energy_above_hull_meV_per_atom": 46, "magnetic_order": "ferromagnetic"}, "notes_on_the_results": {"notes": ["With 2% less and more volume (steps of 0.02 in ln V), and the shape and atoms relaxed, in the same magnetic order, the pressure changes by +1.87 and −1.73 GPa, which is a bulk modulus of 90.0 GPa. Each 1% of volume changes a by 0.32% and c by 0.37%.", "The integral of the spin density's size, which is 0.14 μB per atom, changes by +4.02% when squeezed and by −5.08% when stretched, so d ln m/d ln V is −2.28. The net moment changes by +0.026 and −0.033 μB per formula unit.", "The remaining notes are on the crystal's structure and ground state.", "DFT often gives a metal weak moments that the real one lacks, so this one's may not be real."]}, "run_times": {"this_property": ["r²SCAN relaxation in a fixed cell, 5 runs (5 atoms, 864 k-points, spin-polarised, 1 step): 7 to 24 s each on 16 vCPUs, summing to 69 s."]}}